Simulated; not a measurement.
{"material": "amorphous SiO₂/largely crystalline HfO₂ with an oxide layer of 75% Ca and 25% Sr", "family": "dipole layers between amorphous silica and largely crystalline hafnia", "design": {"dopant": "Sr", "codopant": "Ca", "share": 75}, "added_cations_1e14_per_cm2": {"Ca": 5.44, "Sr": 1.81}, "method": "Learned potentials made this structure. NEP89 quenched the two films, and PET-MAD relaxed them, and then, with every mass set to 25 u, melted the middle of the stack at 5000 K, held it at 3200 K for 4.5 ps, cooled it to 1400 K in 9 ps and then to 100 K, and relaxed it. r²SCAN at 500 eV (PAW, Γ point, dipole correction) then relaxed it for up to 12 steps, towards 0.12 eV/Å. Atoms tagged 0 stayed where the potentials put them, and those tagged 2 moved as one body. The undoped stacks' and crystalline oxides' values were calculated beforehand in the DFT code, with the same PAW files. A threshold shift is the vacuum step of a blank, which is the same stack with a layer of HfO₂, less this stack's.", "check_against_measurements": "This method missed its check: for six elements, differences between mean shifts were 0.32 V off, where 0.25 was allowed and predicting no change gives 0.44. That supports a large change's direction, and not its size. The other quantities are unchecked. No measured shift was compared for Ca. Measured with Sr alone, in other stacks: the most negative of five caps of unknown dose (Kirsch et al., Applied Physics Letters, 2008), whose shifts were 0.25 to 0.6 V in size (Sivasubramani et al., VLSI Symposium 2007).", "limits": "There is no silicon channel, gate metal or fixed charge, and the layer was put at the interface by hand. The potentials have no explicit long-range electrostatics. PET-MAD's energies favour large dipoles more than r²SCAN's do, so it probably exaggerates differences between layers. The slab's free faces can set its gap. The melt's height is fixed by an assumed volume for each oxide, which the added thickness mostly repeats.", "note": "This is one small glass. Its step scatters from glass to glass by 0.6 to 1.2 V, depending on the layer, so only the mean of many is a prediction. A state's shares are as the DFT code divides it among the atoms, and another division would give other shares.", "zero_of_the_shifts": "The blank only adds HfO₂ to HfO₂, which should shift nothing, yet its vacuum step lies 0.26 ± 0.05 V from that of the stack with no layer, for an unknown cause. So the zero of these shifts is unsure by about that much, and those from the blank were mostly more negative than the measured ones.", "threshold_shift_of_all_cells_V": {"mean": -0.994, "standard_error": 0.088, "cells": 128, "mean_from_the_stack_with_no_layer": -0.729}, "r2SCAN": {"vacuum_step_hafnia_less_silica_eV": -0.323, "slab_gap_eV": 4.15, "highest_filled_state_shares": {"O": 0.95, "Si": 0.0, "Hf": 0.04, "Ca": 0.01, "Sr": 0.0}, "lowest_empty_state_shares": {"O": 0.65, "Si": 0.12, "Hf": 0.04, "Ca": 0.11, "Sr": 0.09}, "threshold_shift_V": -1.506, "largest_force_left_eV_per_angstrom": 0.115, "dopants": {"Ca": {"effective_coordination_number": 4.64, "oxygen_bond_angstrom": 2.321, "share_of_its_oxygens_on_Si": 0.57, "share_of_its_oxygens_on_Hf": 0.43}, "Sr": {"effective_coordination_number": 4.44, "oxygen_bond_angstrom": 2.474, "share_of_its_oxygens_on_Si": 0.7, "share_of_its_oxygens_on_Hf": 0.4}}, "Si_O_Si_bridges": 42, "oxygens_on_one_Si": 12, "O_O_bonds": 0}, "structure_from_the_learned_potentials": {"cell_angstrom": [10.5, 10.5, 29.0], "elements": "O O Si O O Si O O O O Si Si O Si O O Si Si Si O Si O O O Si Si O O O O Si Si O O O O Si O O O O O Si O Si Si O Si O O O O Si O O O O O O O O Si O Si Si Si O O Si O O O O O Hf O O O O O O Hf Hf Hf Hf O Hf Hf O O O O O O O Hf O Hf O O O O O O Hf O Hf Hf O O Hf O Hf O O O O O Hf Hf Hf O O Hf O O O Hf O O O Hf Hf O O Hf O O O O Hf Hf O O Ca Ca O O Sr Sr Ca Ca O Ca O Ca O O O O", "tags": "1001110011011110011100101001010001101000000101000011000101100111111101012112212121111221111122222121122112221122212211111111222211122122121122221111111111111111", "positions_angstrom": [[1.733, 6.146, 11.799], [4.109, 6.675, 7.567], [1.584, 4.051, 8.09], [9.922, 9.142, 15.156], [6.601, 5.979, 11.508], [0.781, 5.574, 10.585], [2.352, 7.379, 5.813], [8.678, 5.124, 7.707], [4.504, 1.73, 10.35], [8.719, 3.267, 9.792], [1.629, 8.667, 6.534], [7.029, 7.333, 12.292], [0.767, 0.344, 13.667], [0.832, 8.349, 9.559], [5.97, 8.508, 11.961], [1.655, 8.47, 8.16], [7.398, 9.168, 8.623], [0.872, 9.445, 14.449], [8.807, 9.395, 11.1], [4.716, 7.781, 17.951], [3.836, 0.393, 6.392], [2.869, 3.189, 7.622], [7.136, 6.279, 19.244], [0.127, 3.354, 7.926], [5.848, 7.011, 15.156], [7.943, 5.652, 6.343], [7.91, 9.407, 5.523], [0.342, 6.816, 9.631], [6.96, 10.434, 7.703], [1.811, 8.586, 10.825], [5.672, 6.67, 7.986], [6.789, 10.482, 6.082], [5.194, 10.15, 5.842], [2.094, 0.6, 9.738], [4.428, 6.914, 10.47], [5.534, 3.272, 6.748], [2.006, 7.706, 12.165], [0.074, 8.82, 6.046], [6.182, 8.06, 8.682], [6.534, 6.389, 6.655], [7.602, 4.289, 5.47], [2.514, 9.981, 6.14], [3.943, 3.288, 6.392], [4.317, 9.648, 10.272], [9.007, 8.393, 6.249], [4.518, 8.37, 11.227], [3.984, 0.674, 7.997], [2.973, 6.073, 6.561], [8.116, 2.613, 7.373], [3.692, 1.853, 5.638], [9.872, 5.125, 11.249], [1.579, 4.466, 9.7], [9.042, 3.619, 8.221], [3.614, 4.779, 5.738], [7.008, 1.477, 5.437], [4.599, 4.261, 11.084], [8.846, 6.849, 5.696], [2.677, 2.585, 12.255], [10.288, 2.71, 11.983], [8.65, 8.45, 7.847], [5.913, 5.393, 8.954], [3.644, 0.522, 9.575], [10.092, 9.318, 10.086], [9.162, 3.656, 11.384], [4.141, 2.723, 11.664], [5.351, 5.555, 10.51], [1.061, 8.113, 13.403], [5.346, 2.337, 12.682], [7.038, 2.917, 6.207], [7.58, 9.77, 10.079], [1.665, 5.462, 7.312], [3.523, 8.15, 12.524], [0.682, 5.963, 23.556], [6.869, 1.575, 18.533], [2.779, 4.238, 19.468], [8.322, 7.704, 21.547], [5.602, 0.709, 21.742], [1.848, 6.03, 19.638], [8.366, 2.452, 23.502], [4.279, 9.532, 19.946], [0.676, 2.463, 23.561], [5.771, 9.64, 17.256], [3.099, 7.839, 19.371], [0.622, 6.092, 17.942], [5.487, 5.872, 18.168], [0.675, 9.465, 23.563], [7.074, 4.203, 23.129], [8.486, 7.746, 19.372], [9.502, 9.45, 19.942], [1.839, 9.447, 19.368], [7.212, 9.281, 18.701], [9.62, 7.543, 17.753], [8.322, 4.201, 21.544], [8.366, 9.449, 23.508], [5.601, 4.208, 21.739], [1.824, 7.714, 23.134], [0.351, 0.711, 21.745], [2.938, 0.627, 19.37], [3.072, 7.72, 21.547], [4.223, 2.47, 19.77], [1.264, 4.12, 18.0], [8.322, 0.7, 21.549], [5.601, 7.712, 21.741], [9.298, 2.449, 19.942], [5.187, 2.596, 17.913], [0.349, 7.713, 21.747], [4.486, 2.459, 22.028], [7.072, 7.704, 23.132], [4.437, 0.623, 17.703], [4.626, 6.1, 14.696], [1.822, 0.713, 23.137], [8.371, 5.948, 23.502], [9.737, 2.458, 22.031], [0.66, 5.889, 15.941], [5.925, 2.457, 23.556], [3.117, 9.465, 23.507], [6.384, 4.041, 18.749], [1.676, 2.443, 19.917], [8.217, 4.335, 19.415], [7.985, 2.074, 16.637], [0.34, 2.404, 18.436], [9.088, 2.184, 15.054], [1.658, 1.095, 17.755], [8.271, 0.52, 19.441], [3.073, 4.211, 21.543], [3.122, 5.964, 23.497], [3.12, 2.466, 23.505], [9.739, 5.957, 22.03], [4.34, 5.935, 19.884], [6.23, 2.964, 16.147], [4.038, 4.346, 17.773], [9.735, 9.46, 22.034], [7.071, 0.704, 23.134], [8.76, 0.162, 12.049], [5.929, 5.957, 23.553], [4.489, 5.96, 22.025], [7.138, 0.223, 16.177], [0.351, 4.208, 21.745], [9.586, 5.87, 19.785], [2.015, 7.479, 17.634], [1.827, 4.211, 23.131], [4.485, 9.461, 22.032], [5.924, 9.456, 23.56], [3.072, 0.718, 21.55], [6.916, 1.627, 11.163], [0.636, 9.528, 17.435], [5.576, 8.56, 15.529], [8.481, 7.966, 11.858], [9.099, 6.93, 15.454], [0.834, 2.79, 14.115], [8.591, 0.166, 14.283], [2.629, 7.104, 15.493], [9.036, 3.665, 17.7], [6.225, 3.894, 13.938], [9.423, 0.892, 17.83], [0.969, 0.951, 11.485], [6.66, 6.297, 16.39], [7.055, 6.985, 13.894], [2.003, 9.276, 15.545], [7.793, 3.498, 12.205]]}, "structure_after_r2SCAN": {"cell_angstrom": [10.5, 10.5, 29.0], "elements": "O O Si O O Si O O O O Si Si O Si O O Si Si Si O Si O O O Si Si O O O O Si Si O O O O Si O O O O O Si O Si Si O Si O O O O Si O O O O O O O O Si O Si Si Si O O Si O O O O O Hf O O O O O O Hf Hf Hf Hf O Hf Hf O O O O O O O Hf O Hf O O O O O O Hf O Hf Hf O O Hf O Hf O O O O O Hf Hf Hf O O Hf O O O Hf O O O Hf Hf O O Hf O O O O Hf Hf O O Ca Ca O O Sr Sr Ca Ca O Ca O Ca O O O O", "tags": "1001110011011110011100101001010001101000000101000011000101100111111101012112212121111221111122222121122112221122212211111111222211122122121122221111111111111111", "positions_angstrom": [[1.881, 6.09, 11.776], [4.109, 6.675, 7.567], [1.584, 4.051, 8.09], [10.534, 9.166, 15.324], [6.803, 5.932, 11.457], [0.861, 5.571, 10.596], [2.352, 7.379, 5.813], [8.678, 5.124, 7.707], [4.728, 1.696, 10.338], [8.786, 3.288, 9.808], [1.629, 8.667, 6.534], [7.345, 7.271, 12.2], [1.146, 0.248, 13.561], [0.931, 8.348, 9.582], [6.186, 8.407, 12.028], [1.655, 8.47, 8.16], [7.398, 9.168, 8.623], [1.364, 9.408, 14.418], [8.957, 9.415, 10.986], [5.768, 7.67, 17.888], [3.836, 0.393, 6.392], [2.869, 3.189, 7.622], [8.215, 6.191, 19.124], [0.127, 3.354, 7.926], [6.704, 6.971, 15.113], [7.943, 5.652, 6.343], [7.91, 9.407, 5.523], [0.411, 6.828, 9.673], [6.96, 10.434, 7.703], [1.931, 8.541, 10.837], [5.672, 6.67, 7.986], [6.789, 10.482, 6.082], [5.194, 10.15, 5.842], [2.277, 0.531, 9.812], [4.577, 6.903, 10.527], [5.534, 3.272, 6.748], [2.167, 7.644, 12.153], [0.074, 8.82, 6.046], [6.182, 8.06, 8.682], [6.534, 6.389, 6.655], [7.602, 4.289, 5.47], [2.514, 9.981, 6.14], [3.943, 3.288, 6.392], [4.514, 9.63, 10.345], [9.007, 8.393, 6.249], [4.727, 8.342, 11.294], [3.984, 0.674, 7.997], [2.973, 6.073, 6.561], [8.116, 2.613, 7.373], [3.692, 1.853, 5.638], [9.964, 5.14, 11.29], [1.612, 4.456, 9.688], [9.042, 3.619, 8.221], [3.614, 4.779, 5.738], [7.008, 1.477, 5.437], [4.741, 4.249, 11.079], [8.846, 6.849, 5.696], [2.878, 2.534, 12.16], [10.523, 2.732, 11.903], [8.65, 8.45, 7.847], [5.913, 5.393, 8.954], [3.817, 0.494, 9.616], [10.246, 9.41, 9.985], [9.33, 3.634, 11.393], [4.354, 2.709, 11.644], [5.491, 5.544, 10.535], [1.238, 8.027, 13.404], [5.535, 2.379, 12.7], [7.038, 2.917, 6.207], [7.675, 9.814, 10.047], [1.665, 5.462, 7.312], [3.682, 8.089, 12.553], [1.792, 5.887, 23.44], [7.859, 1.464, 18.515], [3.821, 4.173, 19.374], [9.432, 7.629, 21.432], [6.712, 0.633, 21.627], [2.913, 5.975, 19.498], [9.476, 2.377, 23.386], [5.377, 9.464, 19.796], [1.786, 2.388, 23.446], [6.736, 9.575, 17.287], [4.155, 7.751, 19.252], [1.67, 6.027, 17.787], [6.545, 5.764, 18.092], [1.785, 9.39, 23.447], [8.184, 4.128, 23.013], [9.552, 7.67, 19.267], [10.595, 9.376, 19.797], [2.906, 9.352, 19.287], [8.278, 9.189, 18.617], [10.637, 7.415, 17.624], [9.432, 4.126, 21.428], [9.476, 9.374, 23.392], [6.711, 4.133, 21.623], [2.934, 7.639, 23.018], [1.461, 0.635, 21.63], [3.962, 0.545, 19.28], [4.182, 7.644, 21.431], [5.268, 2.407, 19.707], [2.312, 4.052, 17.879], [9.432, 0.625, 21.434], [6.711, 7.636, 21.625], [10.376, 2.38, 19.827], [6.198, 2.504, 17.879], [1.459, 7.638, 21.631], [5.596, 2.384, 21.913], [8.182, 7.629, 23.016], [5.397, 0.574, 17.631], [5.461, 6.053, 14.675], [2.932, 0.638, 23.021], [9.481, 5.873, 23.387], [10.847, 2.382, 21.915], [1.626, 5.831, 15.786], [7.035, 2.381, 23.44], [4.227, 9.39, 23.391], [7.466, 3.948, 18.637], [2.722, 2.378, 19.807], [9.294, 4.281, 19.323], [8.928, 2.056, 16.596], [1.386, 2.346, 18.326], [9.823, 2.136, 14.922], [2.65, 0.983, 17.68], [9.328, 0.438, 19.336], [4.183, 4.136, 21.427], [4.232, 5.888, 23.382], [4.23, 2.391, 23.389], [10.849, 5.882, 21.914], [5.408, 5.845, 19.788], [7.141, 2.901, 16.09], [5.077, 4.259, 17.7], [10.845, 9.385, 21.918], [8.181, 0.628, 23.018], [8.972, 0.12, 12.008], [7.039, 5.882, 23.437], [5.599, 5.885, 21.909], [7.996, 0.204, 16.178], [1.461, 4.133, 21.629], [10.675, 5.795, 19.674], [3.044, 7.439, 17.482], [2.937, 4.136, 23.016], [5.595, 9.385, 21.916], [7.034, 9.381, 23.444], [4.182, 0.642, 21.434], [7.089, 1.598, 11.263], [1.578, 9.458, 17.398], [6.451, 8.515, 15.512], [8.699, 7.916, 11.553], [10.003, 6.833, 15.3], [1.387, 2.839, 13.978], [9.212, 0.097, 14.257], [3.515, 7.177, 15.306], [10.078, 3.614, 17.582], [6.6, 3.858, 14.048], [10.412, 0.866, 17.699], [1.022, 0.879, 11.43], [7.595, 6.198, 16.245], [7.743, 6.978, 13.752], [2.666, 9.245, 15.304], [8.013, 3.44, 12.276]]}, "run_times": ["melt and quench of 2 cells with the learned potential PET-MAD, 64 runs (160 atoms): 1,913 to 5,039 s each on 4 vCPUs (AMD EPYC, Intel Xeon).", "r²SCAN relaxation, 128 runs (160 atoms): 140 to 830 s each on 16 vCPUs (AMD EPYC, Intel Xeon).", "HSE06 single point, 4 runs (160 atoms): 437 to 638 s each on 16 vCPUs (AMD EPYC)."]}